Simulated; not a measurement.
{"material": "amorphous Hf₀.₇Sm₀.₃O₁.₈₅ on 4H-SiC", "family": "amorphous insulators on GaN and silicon carbide", "design": {"channel": "4H-SiC", "host": "Hf", "guest": "Sm", "share": 0.3, "nitrogen": 0}, "what": "one periodic stack of amorphous Hf₀.₇Sm₀.₃O₁.₈₅ and 4H-SiC(0001), with two interfaces", "formula": "Hf23Sm10C120H24O73Si120", "method": "Quenched from the melt with the learned potential PET-MAD, and partly relaxed in r²SCAN (our DFT code) with the channel's inner planes held. The barriers use this stack's line-up, HSE06 edges for the channel, and dielectric-dependent PBE0 edges for the vibrating glass. The channel is two mirrored halves, whose backs are capped with hydrogen and face each other across a gap.", "check_against_measurements": {"summary": "Barriers for holes were compared with 18 photoemission values from three groups, mostly of simple oxides on GaN. A change of insulator within one group's values was 0.63 eV off, against 1.03 eV for predicting no change, but among the metal oxides alone it was hardly better than predicting no change. Barriers for electrons failed the same check (1.6 eV off, no better than no change), and oxynitrides, the interface's own dipole and the other properties are unchecked.", "properties": {"barrier for holes": {"bar": "missed, with an error in a change of 0.63 eV, where 0.5 was allowed and predicting no change gives 1.03", "least_change_taken_as_resolved": "0.65 eV"}}, "failed": {"barrier for electrons": "an error in a change of 1.63 eV, against a bar of 0.50 and 1.60 for predicting no change"}}, "known_limit": "Against 12 measured cases on GaN and SiC, ten of this method's conduction edges were within about 0.8 eV, as often high as low. MgO's was about 3 eV too low, and that of an oxide of Al and Ti 1.5 eV too high. So a change in the barrier for electrons between insulators was no better than predicting none. Where our DFT code holds a lanthanide's 4f shell in the core, it uses pslibrary's PAW files with an added f projector. That projector was set by agreement with VASP, so a repeat in VASP isn't wholly independent.", "caveats": ["The learned potential treated Sm as Y. DFT has Sm with its 4f shell in the core, so the edges leave out any 4f levels.", "By our own rule, a cell is partly crystallised if its cations' strongest Bragg peak is over half a perfect crystal's. Glassy ones have 0.15 to 0.4 of it, and some lie between.", "The hybrid's gaps of these glasses can miss those of real films by about 2 eV either way. Silica's is 9.9 eV against a measured 8.9 (Afanas'ev and Stesmans, 2000), and MgO's barriers on GaN are 2.3 eV for holes and 0.1 for electrons, against a measured 1.2 and 2.8 (Supardan and colleagues, 2019)."], "against_photoemission": "This very pair wasn't compared. In the check's HfO₂ on 4H-SiC, the insulator's conduction edge over the channel's valence edge is 0.23 eV above one group's measured value, and the barrier for holes is 0.57 eV above one group's measured value. This design may miss by another amount.", "quench_ps": 13.8, "partly_crystallised": false, "strongest_bragg_peak_of_the_cations": 0.427, "barriers_ev": {"electrons": 0.832, "holes": 2.068}, "r2scan_gap_at_one_k_point_ev": 1.484, "largest_force_left_ev_angstrom": 0.04, "structure_from_learned_potential": {"lattice_angstrom": [[9.228, 5.328, 0.0], [-9.228, 5.328, 0.0], [0.0, 0.0, 44.301]], "sites_fractional": [["Si", 0.0029, 0.5096, 0.6174], ["Si", 0.1688, 0.8416, 0.6197], ["Si", 0.9979, 0.0032, 0.6187], ["Si", 0.1691, 0.3462, 0.6211], ["Si", 0.3394, 0.6761, 0.6211], ["Si", 0.3351, 0.1727, 0.6104], ["Si", 0.506, 0.5095, 0.6191], ["Si", 0.6701, 0.8411, 0.62], ["Si", 0.5023, 0.0073, 0.6186], ["Si", 0.6708, 0.3403, 0.6185], ["Si", 0.837, 0.673, 0.6177], ["Si", 0.8389, 0.1782, 0.6201], ["C", 0.1722, 0.6765, 0.6053], ["C", 0.3342, 0.005, 0.6037], ["C", 0.167, 0.1741, 0.6063], ["C", 0.3372, 0.5067, 0.6056], ["C", 0.5033, 0.8407, 0.605], ["C", 0.5027, 0.3398, 0.6043], ["C", 0.6703, 0.6736, 0.6045], ["C", 0.8358, 0.0088, 0.6049], ["C", 0.6701, 0.1732, 0.6052], ["C", 0.8345, 0.5058, 0.6035], ["C", 0.003, 0.8395, 0.6043], ["C", 0.0039, 0.341, 0.6045], ["Si", 0.168, 0.6685, 0.5624], ["Si", 0.3331, 0.9996, 0.5608], ["Si", 0.1658, 0.1681, 0.5615], ["Si", 0.3337, 0.5017, 0.5626], ["Si", 0.5007, 0.8341, 0.5624], ["Si", 0.501, 0.335, 0.5609], ["Si", 0.6671, 0.6682, 0.562], ["Si", 0.8331, 0.0013, 0.5623], ["Si", 0.668, 0.1676, 0.5622], ["Si", 0.8336, 0.5009, 0.5615], ["Si", 0.0, 0.8336, 0.5618], ["Si", 0.0007, 0.3346, 0.5621], ["C", 0.1667, 0.5, 0.5477], ["C", 0.3333, 0.8333, 0.5477], ["C", 0.1667, 1.0, 0.5477], ["C", 0.3333, 0.3333, 0.5477], ["C", 0.5, 0.6667, 0.5477], ["C", 0.5, 0.1667, 0.5477], ["C", 0.6667, 0.5, 0.5477], ["C", 0.8333, 0.8333, 0.5477], ["C", 0.6667, 1.0, 0.5477], ["C", 0.8333, 0.3333, 0.5477], ["C", 0.0, 0.6667, 0.5477], ["C", 0.0, 0.1667, 0.5477], ["Si", 0.1667, 0.5, 0.5049], ["Si", 0.3333, 0.8333, 0.5049], ["Si", 0.1667, 1.0, 0.5049], ["Si", 0.3333, 0.3333, 0.5049], ["Si", 0.5, 0.6667, 0.5049], ["Si", 0.5, 0.1667, 0.5049], ["Si", 0.6667, 0.5, 0.5049], ["Si", 0.8333, 0.8333, 0.5049], ["Si", 0.6667, 1.0, 0.5049], ["Si", 0.8333, 0.3333, 0.5049], ["Si", 0.0, 0.6667, 0.5049], ["Si", 0.0, 0.1667, 0.5049], ["C", 0.1667, 0.6667, 0.4907], ["C", 0.3333, 0.0, 0.4907], ["C", 0.1667, 0.1667, 0.4907], ["C", 0.3333, 0.5, 0.4907], ["C", 0.5, 0.8333, 0.4907], ["C", 0.5, 0.3333, 0.4907], ["C", 0.6667, 0.6667, 0.4907], ["C", 0.8333, 0.0, 0.4907], ["C", 0.6667, 0.1667, 0.4907], ["C", 0.8333, 0.5, 0.4907], ["C", 0.0, 0.8333, 0.4907], ["C", 0.0, 0.3333, 0.4907], ["Si", 0.1667, 0.6667, 0.4481], ["Si", 0.3333, 0.0, 0.4481], ["Si", 0.1667, 0.1667, 0.4481], ["Si", 0.3333, 0.5, 0.4481], ["Si", 0.5, 0.8333, 0.4481], ["Si", 0.5, 0.3333, 0.4481], ["Si", 0.6667, 0.6667, 0.4481], ["Si", 0.8333, 0.0, 0.4481], ["Si", 0.6667, 0.1667, 0.4481], ["Si", 0.8333, 0.5, 0.4481], ["Si", 0.0, 0.8333, 0.4481], ["Si", 0.0, 0.3333, 0.4481], ["C", 1.0, 0.5, 0.434], ["C", 0.1667, 0.8333, 0.434], ["C", 0.0, 0.0, 0.434], ["C", 0.1667, 0.3333, 0.434], ["C", 0.3333, 0.6667, 0.434], ["C", 0.3333, 0.1667, 0.434], ["C", 0.5, 0.5, 0.434], ["C", 0.6667, 0.8333, 0.434], ["C", 0.5, 1.0, 0.434], ["C", 0.6667, 0.3333, 0.434], ["C", 0.8333, 0.6667, 0.434], ["C", 0.8333, 0.1667, 0.434], ["Si", 1.0, 0.5, 0.3913], ["Si", 0.1667, 0.8333, 0.3913], ["Si", 0.0, 0.0, 0.3913], ["Si", 0.1667, 0.3333, 0.3913], ["Si", 0.3333, 0.6667, 0.3913], ["Si", 0.3333, 0.1667, 0.3913], ["Si", 0.5, 0.5, 0.3913], ["Si", 0.6667, 0.8333, 0.3913], ["Si", 0.5, 1.0, 0.3913], ["Si", 0.6667, 0.3333, 0.3913], ["Si", 0.8333, 0.6667, 0.3913], ["Si", 0.8333, 0.1667, 0.3913], ["C", 0.1667, 0.6667, 0.377], ["C", 0.3333, 0.0, 0.377], ["C", 0.1667, 0.1667, 0.377], ["C", 0.3333, 0.5, 0.377], ["C", 0.5, 0.8333, 0.377], ["C", 0.5, 0.3333, 0.377], ["C", 0.6667, 0.6667, 0.377], ["C", 0.8333, 0.0, 0.377], ["C", 0.6667, 0.1667, 0.377], ["C", 0.8333, 0.5, 0.377], ["C", 0.0, 0.8333, 0.377], ["C", 0.0, 0.3333, 0.377], ["H", 0.1667, 0.6667, 0.3529], ["H", 0.3333, 0.0, 0.3529], ["H", 0.1667, 0.1667, 0.3529], ["H", 0.3333, 0.5, 0.3529], ["H", 0.5, 0.8333, 0.3529], ["H", 0.5, 0.3333, 0.3529], ["H", 0.6667, 0.6667, 0.3529], ["H", 0.8333, 0.0, 0.3529], ["H", 0.6667, 0.1667, 0.3529], ["H", 0.8333, 0.5, 0.3529], ["H", 0.0, 0.8333, 0.3529], ["H", 0.0, 0.3333, 0.3529], ["Si", 0.0001, 0.5031, 0.0006], ["Si", 0.16, 0.833, 0.001], ["Si", 0.9975, 0.9996, 0.0015], ["Si", 0.1654, 0.3335, 0.9995], ["Si", 0.3365, 0.6657, 0.0003], ["Si", 0.3319, 0.1655, 0.0001], ["Si", 0.4986, 0.497, 0.998], ["Si", 0.6661, 0.8365, 0.9983], ["Si", 0.4942, 0.9956, 0.001], ["Si", 0.663, 0.3274, 0.998], ["Si", 0.8317, 0.6674, 0.9977], ["Si", 0.8312, 0.165, 0.9989], ["C", 0.1678, 0.6683, 0.0141], ["C", 0.329, 0.9988, 0.0146], ["C", 0.1665, 0.1677, 0.0142], ["C", 0.3336, 0.4976, 0.0138], ["C", 0.5003, 0.833, 0.0144], ["C", 0.5, 0.3322, 0.0134], ["C", 0.6639, 0.6666, 0.0119], ["C", 0.8312, 0.0009, 0.0141], ["C", 0.6647, 0.1642, 0.0134], ["C", 0.8294, 0.4981, 0.0127], ["C", 0.9946, 0.831, 0.015], ["C", 0.9979, 0.333, 0.0132], ["Si", 0.1669, 0.6671, 0.0568], ["Si", 0.3324, 0.9999, 0.0571], ["Si", 0.1671, 0.1672, 0.0568], ["Si", 0.3337, 0.4994, 0.0565], ["Si", 0.5004, 0.8332, 0.0568], ["Si", 0.5003, 0.3335, 0.0564], ["Si", 0.666, 0.6666, 0.0557], ["Si", 0.8324, 0.0001, 0.0567], ["Si", 0.6667, 0.1665, 0.0565], ["Si", 0.8321, 0.4996, 0.0561], ["Si", 0.9986, 0.8323, 0.0571], ["Si", 0.9995, 0.333, 0.0565], ["C", 0.1667, 0.5, 0.0709], ["C", 0.3333, 0.8333, 0.0709], ["C", 0.1667, 1.0, 0.0709], ["C", 0.3333, 0.3333, 0.0709], ["C", 0.5, 0.6667, 0.0709], ["C", 0.5, 0.1667, 0.0709], ["C", 0.6667, 0.5, 0.0709], ["C", 0.8333, 0.8333, 0.0709], ["C", 0.6667, 1.0, 0.0709], ["C", 0.8333, 0.3333, 0.0709], ["C", 0.0, 0.6667, 0.0709], ["C", 0.0, 0.1667, 0.0709], ["Si", 0.1667, 0.5, 0.1137], ["Si", 0.3333, 0.8333, 0.1137], ["Si", 0.1667, 1.0, 0.1137], ["Si", 0.3333, 0.3333, 0.1137], ["Si", 0.5, 0.6667, 0.1137], ["Si", 0.5, 0.1667, 0.1137], ["Si", 0.6667, 0.5, 0.1137], ["Si", 0.8333, 0.8333, 0.1137], ["Si", 0.6667, 1.0, 0.1137], ["Si", 0.8333, 0.3333, 0.1137], ["Si", 0.0, 0.6667, 0.1137], ["Si", 0.0, 0.1667, 0.1137], ["C", 0.1667, 0.6667, 0.1279], ["C", 0.3333, 0.0, 0.1279], ["C", 0.1667, 0.1667, 0.1279], ["C", 0.3333, 0.5, 0.1279], ["C", 0.5, 0.8333, 0.1279], ["C", 0.5, 0.3333, 0.1279], ["C", 0.6667, 0.6667, 0.1279], ["C", 0.8333, 0.0, 0.1279], ["C", 0.6667, 0.1667, 0.1279], ["C", 0.8333, 0.5, 0.1279], ["C", 0.0, 0.8333, 0.1279], ["C", 0.0, 0.3333, 0.1279], ["Si", 0.1667, 0.6667, 0.1705], ["Si", 0.3333, 0.0, 0.1705], ["Si", 0.1667, 0.1667, 0.1705], ["Si", 0.3333, 0.5, 0.1705], ["Si", 0.5, 0.8333, 0.1705], ["Si", 0.5, 0.3333, 0.1705], ["Si", 0.6667, 0.6667, 0.1705], ["Si", 0.8333, 0.0, 0.1705], ["Si", 0.6667, 0.1667, 0.1705], ["Si", 0.8333, 0.5, 0.1705], ["Si", 0.0, 0.8333, 0.1705], ["Si", 0.0, 0.3333, 0.1705], ["C", 1.0, 0.5, 0.1846], ["C", 0.1667, 0.8333, 0.1846], ["C", 0.0, 0.0, 0.1846], ["C", 0.1667, 0.3333, 0.1846], ["C", 0.3333, 0.6667, 0.1846], ["C", 0.3333, 0.1667, 0.1846], ["C", 0.5, 0.5, 0.1846], ["C", 0.6667, 0.8333, 0.1846], ["C", 0.5, 1.0, 0.1846], ["C", 0.6667, 0.3333, 0.1846], ["C", 0.8333, 0.6667, 0.1846], ["C", 0.8333, 0.1667, 0.1846], ["Si", 1.0, 0.5, 0.2273], ["Si", 0.1667, 0.8333, 0.2273], ["Si", 0.0, 0.0, 0.2273], ["Si", 0.1667, 0.3333, 0.2273], ["Si", 0.3333, 0.6667, 0.2273], ["Si", 0.3333, 0.1667, 0.2273], ["Si", 0.5, 0.5, 0.2273], ["Si", 0.6667, 0.8333, 0.2273], ["Si", 0.5, 1.0, 0.2273], ["Si", 0.6667, 0.3333, 0.2273], ["Si", 0.8333, 0.6667, 0.2273], ["Si", 0.8333, 0.1667, 0.2273], ["C", 0.1667, 0.6667, 0.2416], ["C", 0.3333, 0.0, 0.2416], ["C", 0.1667, 0.1667, 0.2416], ["C", 0.3333, 0.5, 0.2416], ["C", 0.5, 0.8333, 0.2416], ["C", 0.5, 0.3333, 0.2416], ["C", 0.6667, 0.6667, 0.2416], ["C", 0.8333, 0.0, 0.2416], ["C", 0.6667, 0.1667, 0.2416], ["C", 0.8333, 0.5, 0.2416], ["C", 0.0, 0.8333, 0.2416], ["C", 0.0, 0.3333, 0.2416], ["H", 0.1667, 0.6667, 0.2657], ["H", 0.3333, 0.0, 0.2657], ["H", 0.1667, 0.1667, 0.2657], ["H", 0.3333, 0.5, 0.2657], ["H", 0.5, 0.8333, 0.2657], ["H", 0.5, 0.3333, 0.2657], ["H", 0.6667, 0.6667, 0.2657], ["H", 0.8333, 0.0, 0.2657], ["H", 0.6667, 0.1667, 0.2657], ["H", 0.8333, 0.5, 0.2657], ["H", 0.0, 0.8333, 0.2657], ["H", 0.0, 0.3333, 0.2657], ["Hf", 0.5549, 0.9171, 0.7524], ["O", 0.8454, 0.6777, 0.6554], ["O", 0.1058, 0.8586, 0.8251], ["O", 0.9937, 0.9969, 0.6554], ["O", 0.6688, 0.8544, 0.8874], ["Hf", 0.6991, 0.508, 0.6847], ["O", 0.1046, 0.4923, 0.9096], ["O", 0.144, 0.8321, 0.964], ["O", 0.6749, 0.0901, 0.8441], ["Hf", 0.4085, 0.2839, 0.7381], ["O", 0.9967, 0.9992, 0.9653], ["O", 0.4255, 0.6761, 0.755], ["O", 0.5709, 0.9829, 0.7084], ["O", 0.1696, 0.1383, 0.9151], ["Sm", 0.777, 0.0056, 0.6911], ["O", 0.2566, 0.2018, 0.8488], ["O", 0.5589, 0.3457, 0.7709], ["O", 0.3458, 0.6649, 0.964], ["O", 0.3456, 0.0341, 0.7891], ["O", 0.5081, 0.8778, 0.798], ["O", 0.6471, 0.5704, 0.8845], ["O", 0.3496, 0.6769, 0.6574], ["O", 0.6671, 0.3561, 0.6546], ["Hf", 0.2133, 0.6112, 0.7511], ["O", 0.3188, 0.413, 0.8923], ["O", 0.8329, 0.1681, 0.9608], ["O", 0.1214, 0.7099, 0.7738], ["O", 0.9952, 0.5122, 0.6536], ["Sm", 0.7845, 0.3563, 0.7566], ["Hf", 0.0395, 0.3642, 0.8036], ["Sm", 0.2341, 0.5458, 0.8682], ["Hf", 0.0713, 0.9334, 0.9319], ["O", 0.4781, 0.9918, 0.9645], ["Hf", 0.8031, 0.7575, 0.754], ["O", 0.803, 0.3997, 0.9051], ["Sm", 0.0458, 0.1523, 0.8779], ["O", 0.8282, 0.7002, 0.7116], ["O", 0.1671, 0.3574, 0.6581], ["Hf", 0.5234, 0.9025, 0.8692], ["O", 0.8174, 0.4243, 0.7076], ["Hf", 0.9254, 0.3556, 0.9311], ["O", 0.4809, 0.0137, 0.6544], ["Hf", 0.6472, 0.4906, 0.8069], ["O", 0.3999, 0.9763, 0.848], ["O", 0.2144, 0.1251, 0.7573], ["Hf", 0.7484, 0.9902, 0.9263], ["O", 0.0193, 0.422, 0.7604], ["Hf", 0.9871, 0.6579, 0.8116], ["O", 0.8213, 0.5774, 0.7747], ["Hf", 0.2003, 0.9169, 0.7577], ["Sm", 0.6898, 0.5018, 0.929], ["O", 0.8115, 0.6412, 0.8342], ["O", 0.2482, 0.3369, 0.7254], ["O", 0.0886, 0.6147, 0.8446], ["O", 0.0361, 0.3249, 0.8484], ["Hf", 0.8138, 0.7814, 0.8743], ["Hf", 0.9999, 0.8561, 0.6848], ["O", 0.0079, 0.5127, 0.9634], ["Hf", 0.461, 0.6645, 0.8031], ["O", 0.4927, 0.477, 0.9601], ["O", 0.8499, 0.1965, 0.6574], ["Hf", 0.4494, 0.3635, 0.8655], ["Sm", 0.1887, 0.8419, 0.8684], ["O", 0.6403, 0.6663, 0.7859], ["O", 0.9013, 0.9448, 0.9098], ["O", 0.1637, 0.8955, 0.7121], ["O", 0.1699, 0.3347, 0.9621], ["O", 0.832, 0.6676, 0.9608], ["O", 0.3363, 0.1673, 0.9623], ["Sm", 0.8088, 0.3077, 0.8603], ["O", 0.4452, 0.7103, 0.8459], ["O", 0.0239, 0.1842, 0.7861], ["O", 0.6533, 0.3111, 0.9604], ["O", 0.5328, 0.4624, 0.7124], ["O", 0.5849, 0.0361, 0.9085], ["O", 0.5857, 0.3066, 0.8364], ["O", 0.3241, 0.7593, 0.8908], ["O", 0.3369, 0.846, 0.7377], ["Sm", 0.1198, 0.0581, 0.812], ["O", 0.5217, 0.5098, 0.6559], ["Hf", 0.3776, 0.9583, 0.6935], ["O", 0.2415, 0.5293, 0.7977], ["O", 0.4781, 0.2902, 0.9084], ["Hf", 0.5261, 0.0868, 0.8122], ["O", 0.2736, 0.9593, 0.9147], ["O", 0.4226, 0.1452, 0.7115], ["O", 0.9937, 0.879, 0.7722], ["O", 0.9193, 0.217, 0.7168], ["Hf", 0.9713, 0.3876, 0.688], ["Hf", 0.3128, 0.3257, 0.9345], ["O", 0.1734, 0.8639, 0.6567], ["O", 0.6796, 0.8477, 0.6561], ["O", 0.6734, 0.8582, 0.9615], ["Hf", 0.4661, 0.11, 0.9317], ["O", 0.9849, 0.7756, 0.8962], ["O", 0.7233, 0.8896, 0.7426], ["O", 0.6446, 0.1257, 0.7707], ["O", 0.8661, 0.3968, 0.8103], ["O", 0.4728, 0.4864, 0.8267], ["Hf", 0.0585, 0.1737, 0.7401], ["O", 0.9742, 0.9958, 0.7135], ["Sm", 0.3506, 0.511, 0.6869], ["Sm", 0.2156, 0.7027, 0.9362], ["O", 0.9403, 0.9649, 0.8478], ["O", 0.1627, 0.5385, 0.7084], ["O", 0.8826, 0.1902, 0.9014]]}, "structure_after_r2scan": {"lattice_angstrom": [[9.228, 5.328, 0.0], [-9.228, 5.328, 0.0], [0.0, 0.0, 44.301]], "sites_fractional": [["Si", 0.0005, 0.5054, 0.6175], ["Si", 0.1671, 0.8374, 0.6187], ["Si", 0.9952, 0.9974, 0.6188], ["Si", 0.1671, 0.3424, 0.6213], ["Si", 0.337, 0.6749, 0.6218], ["Si", 0.334, 0.1689, 0.6108], ["Si", 0.5055, 0.5042, 0.6191], ["Si", 0.6657, 0.8329, 0.619], ["Si", 0.5014, 0.004, 0.6184], ["Si", 0.669, 0.3343, 0.6177], ["Si", 0.8347, 0.6678, 0.6173], ["Si", 0.8367, 0.1723, 0.6191], ["C", 0.17, 0.672, 0.6052], ["C", 0.3333, 0.0021, 0.6034], ["C", 0.1653, 0.1704, 0.6067], ["C", 0.3363, 0.5047, 0.6066], ["C", 0.5006, 0.8368, 0.6048], ["C", 0.5011, 0.3356, 0.6039], ["C", 0.6686, 0.6682, 0.6039], ["C", 0.8333, 0.0031, 0.6048], ["C", 0.6686, 0.1685, 0.6045], ["C", 0.833, 0.5016, 0.6032], ["C", 0.001, 0.8354, 0.604], ["C", 0.0025, 0.3376, 0.6044], ["Si", 0.1676, 0.6676, 0.5624], ["Si", 0.3332, 0.9994, 0.5608], ["Si", 0.1657, 0.1675, 0.5616], ["Si", 0.3337, 0.5016, 0.563], ["Si", 0.5001, 0.8335, 0.5624], ["Si", 0.5007, 0.3342, 0.5609], ["Si", 0.6667, 0.667, 0.5618], ["Si", 0.8326, 0.0001, 0.5622], ["Si", 0.6676, 0.1666, 0.5619], ["Si", 0.8334, 0.5001, 0.5614], ["Si", 0.9996, 0.8329, 0.5617], ["Si", 0.0007, 0.3342, 0.5621], ["C", 0.1667, 0.5, 0.5477], ["C", 0.3333, 0.8333, 0.5477], ["C", 0.1667, 1.0, 0.5477], ["C", 0.3333, 0.3333, 0.5477], ["C", 0.5, 0.6667, 0.5477], ["C", 0.5, 0.1667, 0.5477], ["C", 0.6667, 0.5, 0.5477], ["C", 0.8333, 0.8333, 0.5477], ["C", 0.6667, 1.0, 0.5477], ["C", 0.8333, 0.3333, 0.5477], ["C", 0.0, 0.6667, 0.5477], ["C", 0.0, 0.1667, 0.5477], ["Si", 0.1667, 0.5, 0.5049], ["Si", 0.3333, 0.8333, 0.5049], ["Si", 0.1667, 1.0, 0.5049], ["Si", 0.3333, 0.3333, 0.5049], ["Si", 0.5, 0.6667, 0.5049], ["Si", 0.5, 0.1667, 0.5049], ["Si", 0.6667, 0.5, 0.5049], ["Si", 0.8333, 0.8333, 0.5049], ["Si", 0.6667, 1.0, 0.5049], ["Si", 0.8333, 0.3333, 0.5049], ["Si", 0.0, 0.6667, 0.5049], ["Si", 0.0, 0.1667, 0.5049], ["C", 0.1667, 0.6667, 0.4907], ["C", 0.3333, 0.0, 0.4907], ["C", 0.1667, 0.1667, 0.4907], ["C", 0.3333, 0.5, 0.4907], ["C", 0.5, 0.8333, 0.4907], ["C", 0.5, 0.3333, 0.4907], ["C", 0.6667, 0.6667, 0.4907], ["C", 0.8333, 0.0, 0.4907], ["C", 0.6667, 0.1667, 0.4907], ["C", 0.8333, 0.5, 0.4907], ["C", 0.0, 0.8333, 0.4907], ["C", 0.0, 0.3333, 0.4907], ["Si", 0.1667, 0.6667, 0.4481], ["Si", 0.3333, 0.0, 0.4481], ["Si", 0.1667, 0.1667, 0.4481], ["Si", 0.3333, 0.5, 0.4481], ["Si", 0.5, 0.8333, 0.4481], ["Si", 0.5, 0.3333, 0.4481], ["Si", 0.6667, 0.6667, 0.4481], ["Si", 0.8333, 0.0, 0.4481], ["Si", 0.6667, 0.1667, 0.4481], ["Si", 0.8333, 0.5, 0.4481], ["Si", 0.0, 0.8333, 0.4481], ["Si", 0.0, 0.3333, 0.4481], ["C", 1.0, 0.5, 0.434], ["C", 0.1667, 0.8333, 0.434], ["C", 0.0, 0.0, 0.434], ["C", 0.1667, 0.3333, 0.434], ["C", 0.3333, 0.6667, 0.434], ["C", 0.3333, 0.1667, 0.434], ["C", 0.5, 0.5, 0.434], ["C", 0.6667, 0.8333, 0.434], ["C", 0.5, 1.0, 0.434], ["C", 0.6667, 0.3333, 0.434], ["C", 0.8333, 0.6667, 0.434], ["C", 0.8333, 0.1667, 0.434], ["Si", 1.0, 0.5, 0.3913], ["Si", 0.1667, 0.8333, 0.3913], ["Si", 0.0, 0.0, 0.3913], ["Si", 0.1667, 0.3333, 0.3913], ["Si", 0.3333, 0.6667, 0.3913], ["Si", 0.3333, 0.1667, 0.3913], ["Si", 0.5, 0.5, 0.3913], ["Si", 0.6667, 0.8333, 0.3913], ["Si", 0.5, 1.0, 0.3913], ["Si", 0.6667, 0.3333, 0.3913], ["Si", 0.8333, 0.6667, 0.3913], ["Si", 0.8333, 0.1667, 0.3913], ["C", 0.1667, 0.6667, 0.377], ["C", 0.3333, 0.0, 0.377], ["C", 0.1667, 0.1667, 0.377], ["C", 0.3333, 0.5, 0.377], ["C", 0.5, 0.8333, 0.377], ["C", 0.5, 0.3333, 0.377], ["C", 0.6667, 0.6667, 0.377], ["C", 0.8333, 0.0, 0.377], ["C", 0.6667, 0.1667, 0.377], ["C", 0.8333, 0.5, 0.377], ["C", 0.0, 0.8333, 0.377], ["C", 0.0, 0.3333, 0.377], ["H", 0.1667, 0.6667, 0.3529], ["H", 0.3333, 0.0, 0.3529], ["H", 0.1667, 0.1667, 0.3529], ["H", 0.3333, 0.5, 0.3529], ["H", 0.5, 0.8333, 0.3529], ["H", 0.5, 0.3333, 0.3529], ["H", 0.6667, 0.6667, 0.3529], ["H", 0.8333, 0.0, 0.3529], ["H", 0.6667, 0.1667, 0.3529], ["H", 0.8333, 0.5, 0.3529], ["H", 0.0, 0.8333, 0.3529], ["H", 0.0, 0.3333, 0.3529], ["Si", 0.9985, 0.4988, 0.0004], ["Si", 0.1612, 0.8302, 0.0022], ["Si", 0.9976, 0.9974, 0.0022], ["Si", 0.1655, 0.3303, 0.9998], ["Si", 0.3373, 0.6628, 0.0008], ["Si", 0.333, 0.1624, 0.0009], ["Si", 0.4978, 0.4933, 0.9983], ["Si", 0.6654, 0.833, 0.9989], ["Si", 0.4949, 0.9928, 0.0016], ["Si", 0.6624, 0.3244, 0.9987], ["Si", 0.8345, 0.6687, 0.9985], ["Si", 0.8303, 0.1607, 0.9994], ["C", 0.1671, 0.6642, 0.0141], ["C", 0.3301, 0.9962, 0.0152], ["C", 0.1669, 0.1652, 0.0144], ["C", 0.3332, 0.4946, 0.0141], ["C", 0.5002, 0.8304, 0.0149], ["C", 0.4999, 0.3299, 0.0139], ["C", 0.6641, 0.6638, 0.0121], ["C", 0.831, 0.9978, 0.0146], ["C", 0.6649, 0.1616, 0.0139], ["C", 0.8298, 0.4971, 0.0127], ["C", 0.9965, 0.8305, 0.0157], ["C", 0.9977, 0.3301, 0.0132], ["Si", 0.1668, 0.6661, 0.0568], ["Si", 0.3326, 0.9996, 0.0573], ["Si", 0.1672, 0.1668, 0.0569], ["Si", 0.3337, 0.4988, 0.0566], ["Si", 0.5005, 0.8328, 0.057], ["Si", 0.5002, 0.3331, 0.0565], ["Si", 0.6659, 0.666, 0.0558], ["Si", 0.8323, 0.9996, 0.0569], ["Si", 0.6667, 0.1659, 0.0566], ["Si", 0.8321, 0.4994, 0.0561], ["Si", 0.9988, 0.8324, 0.0574], ["Si", 0.9995, 0.3324, 0.0564], ["C", 0.1667, 0.5, 0.0709], ["C", 0.3333, 0.8333, 0.0709], ["C", 0.1667, 1.0, 0.0709], ["C", 0.3333, 0.3333, 0.0709], ["C", 0.5, 0.6667, 0.0709], ["C", 0.5, 0.1667, 0.0709], ["C", 0.6667, 0.5, 0.0709], ["C", 0.8333, 0.8333, 0.0709], ["C", 0.6667, 1.0, 0.0709], ["C", 0.8333, 0.3333, 0.0709], ["C", 0.0, 0.6667, 0.0709], ["C", 0.0, 0.1667, 0.0709], ["Si", 0.1667, 0.5, 0.1137], ["Si", 0.3333, 0.8333, 0.1137], ["Si", 0.1667, 1.0, 0.1137], ["Si", 0.3333, 0.3333, 0.1137], ["Si", 0.5, 0.6667, 0.1137], ["Si", 0.5, 0.1667, 0.1137], ["Si", 0.6667, 0.5, 0.1137], ["Si", 0.8333, 0.8333, 0.1137], ["Si", 0.6667, 1.0, 0.1137], ["Si", 0.8333, 0.3333, 0.1137], ["Si", 0.0, 0.6667, 0.1137], ["Si", 0.0, 0.1667, 0.1137], ["C", 0.1667, 0.6667, 0.1279], ["C", 0.3333, 0.0, 0.1279], ["C", 0.1667, 0.1667, 0.1279], ["C", 0.3333, 0.5, 0.1279], ["C", 0.5, 0.8333, 0.1279], ["C", 0.5, 0.3333, 0.1279], ["C", 0.6667, 0.6667, 0.1279], ["C", 0.8333, 0.0, 0.1279], ["C", 0.6667, 0.1667, 0.1279], ["C", 0.8333, 0.5, 0.1279], ["C", 0.0, 0.8333, 0.1279], ["C", 0.0, 0.3333, 0.1279], ["Si", 0.1667, 0.6667, 0.1705], ["Si", 0.3333, 0.0, 0.1705], ["Si", 0.1667, 0.1667, 0.1705], ["Si", 0.3333, 0.5, 0.1705], ["Si", 0.5, 0.8333, 0.1705], ["Si", 0.5, 0.3333, 0.1705], ["Si", 0.6667, 0.6667, 0.1705], ["Si", 0.8333, 0.0, 0.1705], ["Si", 0.6667, 0.1667, 0.1705], ["Si", 0.8333, 0.5, 0.1705], ["Si", 0.0, 0.8333, 0.1705], ["Si", 0.0, 0.3333, 0.1705], ["C", 1.0, 0.5, 0.1846], ["C", 0.1667, 0.8333, 0.1846], ["C", 0.0, 0.0, 0.1846], ["C", 0.1667, 0.3333, 0.1846], ["C", 0.3333, 0.6667, 0.1846], ["C", 0.3333, 0.1667, 0.1846], ["C", 0.5, 0.5, 0.1846], ["C", 0.6667, 0.8333, 0.1846], ["C", 0.5, 1.0, 0.1846], ["C", 0.6667, 0.3333, 0.1846], ["C", 0.8333, 0.6667, 0.1846], ["C", 0.8333, 0.1667, 0.1846], ["Si", 1.0, 0.5, 0.2273], ["Si", 0.1667, 0.8333, 0.2273], ["Si", 0.0, 0.0, 0.2273], ["Si", 0.1667, 0.3333, 0.2273], ["Si", 0.3333, 0.6667, 0.2273], ["Si", 0.3333, 0.1667, 0.2273], ["Si", 0.5, 0.5, 0.2273], ["Si", 0.6667, 0.8333, 0.2273], ["Si", 0.5, 1.0, 0.2273], ["Si", 0.6667, 0.3333, 0.2273], ["Si", 0.8333, 0.6667, 0.2273], ["Si", 0.8333, 0.1667, 0.2273], ["C", 0.1667, 0.6667, 0.2416], ["C", 0.3333, 0.0, 0.2416], ["C", 0.1667, 0.1667, 0.2416], ["C", 0.3333, 0.5, 0.2416], ["C", 0.5, 0.8333, 0.2416], ["C", 0.5, 0.3333, 0.2416], ["C", 0.6667, 0.6667, 0.2416], ["C", 0.8333, 0.0, 0.2416], ["C", 0.6667, 0.1667, 0.2416], ["C", 0.8333, 0.5, 0.2416], ["C", 0.0, 0.8333, 0.2416], ["C", 0.0, 0.3333, 0.2416], ["H", 0.1667, 0.6667, 0.2657], ["H", 0.3333, 0.0, 0.2657], ["H", 0.1667, 0.1667, 0.2657], ["H", 0.3333, 0.5, 0.2657], ["H", 0.5, 0.8333, 0.2657], ["H", 0.5, 0.3333, 0.2657], ["H", 0.6667, 0.6667, 0.2657], ["H", 0.8333, 0.0, 0.2657], ["H", 0.6667, 0.1667, 0.2657], ["H", 0.8333, 0.5, 0.2657], ["H", 0.0, 0.8333, 0.2657], ["H", 0.0, 0.3333, 0.2657], ["Hf", 0.5479, 0.8783, 0.7492], ["O", 0.8436, 0.667, 0.6548], ["O", 0.1039, 0.8272, 0.8213], ["O", 0.9852, 0.9837, 0.6554], ["O", 0.6633, 0.8363, 0.8883], ["Hf", 0.706, 0.4912, 0.6843], ["O", 0.1076, 0.4712, 0.9096], ["O", 0.1446, 0.8261, 0.9654], ["O", 0.6684, 0.0616, 0.8418], ["Hf", 0.4072, 0.2508, 0.7365], ["O", 0.9935, 0.9941, 0.9659], ["O", 0.4189, 0.6372, 0.753], ["O", 0.5541, 0.9307, 0.7055], ["O", 0.1639, 0.1169, 0.9186], ["Sm", 0.7804, 0.9865, 0.6894], ["O", 0.2636, 0.1702, 0.851], ["O", 0.5467, 0.3087, 0.7714], ["O", 0.3498, 0.6594, 0.9647], ["O", 0.3367, 0.004, 0.7877], ["O", 0.4894, 0.8411, 0.795], ["O", 0.6367, 0.5507, 0.8838], ["O", 0.3424, 0.6836, 0.6586], ["O", 0.6647, 0.3405, 0.6539], ["Hf", 0.208, 0.5819, 0.751], ["O", 0.3107, 0.3852, 0.8921], ["O", 0.8302, 0.158, 0.9613], ["O", 0.1075, 0.6739, 0.772], ["O", 0.993, 0.5069, 0.6538], ["Sm", 0.7818, 0.3239, 0.7542], ["Hf", 0.0344, 0.3319, 0.8028], ["Sm", 0.2335, 0.5243, 0.8659], ["Hf", 0.054, 0.9069, 0.9345], ["O", 0.4783, 0.9846, 0.9651], ["Hf", 0.7973, 0.7247, 0.7537], ["O", 0.8053, 0.3839, 0.9063], ["Sm", 0.0498, 0.1319, 0.8785], ["O", 0.8321, 0.6823, 0.7109], ["O", 0.1622, 0.3545, 0.6585], ["Hf", 0.5193, 0.8847, 0.8695], ["O", 0.8232, 0.4078, 0.7056], ["Hf", 0.9295, 0.34, 0.9314], ["O", 0.4814, 0.0087, 0.6542], ["Hf", 0.6366, 0.4613, 0.8065], ["O", 0.3938, 0.9492, 0.8458], ["O", 0.2108, 0.0984, 0.7555], ["Hf", 0.7434, 0.9771, 0.9265], ["O", 0.0256, 0.3849, 0.7588], ["Hf", 0.9764, 0.626, 0.8108], ["O", 0.809, 0.5448, 0.7739], ["Hf", 0.1918, 0.8836, 0.7561], ["Sm", 0.7007, 0.4992, 0.93], ["O", 0.805, 0.6143, 0.8331], ["O", 0.2548, 0.3161, 0.7242], ["O", 0.0647, 0.5835, 0.8466], ["O", 0.0335, 0.2989, 0.8473], ["Hf", 0.8062, 0.761, 0.875], ["Hf", 0.9995, 0.8405, 0.6841], ["O", 0.0014, 0.5014, 0.9631], ["Hf", 0.4548, 0.6324, 0.8028], ["O", 0.4903, 0.4691, 0.9606], ["O", 0.8489, 0.1855, 0.6562], ["Hf", 0.4535, 0.3443, 0.8666], ["Sm", 0.174, 0.8229, 0.868], ["O", 0.6366, 0.6423, 0.7863], ["O", 0.8921, 0.9236, 0.9107], ["O", 0.1556, 0.858, 0.7109], ["O", 0.1695, 0.3273, 0.9624], ["O", 0.8455, 0.6815, 0.9615], ["O", 0.3398, 0.1606, 0.9632], ["Sm", 0.804, 0.2904, 0.8601], ["O", 0.4573, 0.6981, 0.8446], ["O", 0.0225, 0.1543, 0.7852], ["O", 0.6527, 0.3056, 0.9615], ["O", 0.5421, 0.4355, 0.7128], ["O", 0.5782, 0.0209, 0.9081], ["O", 0.5937, 0.302, 0.8395], ["O", 0.3207, 0.7431, 0.889], ["O", 0.3284, 0.8109, 0.7374], ["Sm", 0.1377, 0.0422, 0.8102], ["O", 0.5212, 0.4982, 0.6557], ["Hf", 0.3649, 0.9155, 0.6908], ["O", 0.234, 0.506, 0.7999], ["O", 0.477, 0.2754, 0.9094], ["Hf", 0.5171, 0.0359, 0.8086], ["O", 0.2646, 0.9394, 0.9158], ["O", 0.415, 0.1021, 0.7123], ["O", 0.9876, 0.8478, 0.7702], ["O", 0.9207, 0.2023, 0.7156], ["Hf", 0.9791, 0.3709, 0.6853], ["Hf", 0.3108, 0.3106, 0.9353], ["O", 0.1727, 0.8567, 0.6557], ["O", 0.6653, 0.8228, 0.6549], ["O", 0.67, 0.8503, 0.9621], ["Hf", 0.4571, 0.0935, 0.932], ["O", 0.9625, 0.7406, 0.8992], ["O", 0.7198, 0.857, 0.7407], ["O", 0.6376, 0.0852, 0.7672], ["O", 0.8661, 0.3683, 0.8075], ["O", 0.4592, 0.4566, 0.8258], ["Hf", 0.0623, 0.1601, 0.7392], ["O", 0.9827, 0.9832, 0.7128], ["Sm", 0.3634, 0.5118, 0.6888], ["Sm", 0.2133, 0.6906, 0.936], ["O", 0.9493, 0.9319, 0.8493], ["O", 0.161, 0.5198, 0.7082], ["O", 0.8778, 0.1712, 0.9019]]}, "definitions": "The barrier for holes is the channel's valence edge less the insulator's, and that for electrons is the insulator's conduction edge less the channel's. By our own rule, the glass's valence edge passes over one filled level for every 20 anions, which in oxides usually puts it 0.2 to 0.7 eV under the highest, and with nitrogen can put it further. Its conduction edge passes over up to as many empty levels that are spread over fewer than ten atoms.", "run_times": ["r²SCAN and HSE06 on the channel's crystal in our DFT code (8 atoms): 8 s on 16 vCPUs (Intel Xeon).", "melt, quench and vibrations of the glass with PET-MAD, 6 runs (97 atoms): 1,700 to 1,896 s each on 4 vCPUs (AMD EPYC).", "r²SCAN relaxation of the glass in our DFT code, 6 runs (97 atoms): 146 to 876 s each on 16 vCPUs (AMD EPYC, Intel Xeon).", "levels of the glass in our DFT code, once with HSE06 and twice with dielectric-dependent PBE0, 6 runs (97 atoms): 410 to 712 s each on 16 vCPUs (AMD EPYC, Intel Xeon).", "melt and quench of the insulator on the channel with PET-MAD, 10 runs (274 atoms): 766 to 1,724 s each on 16 vCPUs (AMD EPYC, Intel Xeon).", "r²SCAN relaxation of the stack in our DFT code, 10 runs (370 atoms): 280 to 985 s each on 16 vCPUs (Intel Xeon)."]}